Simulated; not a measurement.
{"reaction": "SiHCl3 + NH3 → SiHCl2(NH2) + HCl", "what": "Exchange of Cl in trichlorosilane (TCS) with NH3, in the gas", "ligands": {"NH2": "amido"}, "about": "Each species is calculated as one uncharged molecule in vacuum, in its lowest form found, whatever its form in a real solid, liquid or vapour. Molecules are chosen to fill series, and some have never been made.", "series": ["Exchange of X in SiHX3 with NH3, in the gas", "Exchange of Cl in SiCl3Z with NH3, in the gas", "Exchange of Cl in SiHCl3 with a co-reactant, in the gas"], "method": {"program": "The DFT code, in Gaussian basis sets, with all electrons and scalar relativity (X2C).", "structures": "Shapes, conformers and spins were searched with the learned potential OrbMol-v2. The lowest few of each spin were then relaxed in PBE0-D3(BJ), which also gave the harmonic vibrations. That used x2c-TZVPPall on C and H, and the energies' basis on other atoms.", "energies": "Single points on those structures, each with a search for lower electronic states, in x2c-TZVPPall (quadruple zeta from K on) with added diffuse functions, and with no counterpoise correction. Open shells are unrestricted, and so is a singlet where that lowers it. Each species has the spin that is lowest in ωB97M-V, which is the main method. ωB97M(2) is a double hybrid.", "CCSD(T)": "On restricted Hartree–Fock orbitals, in x2c-TZVPPall, plus MP2's change on going to x2c-QZVPPall with added diffuse functions. Hf to Hg instead have cc-pwCVTZ-PP and cc-pwCVQZ-PP, with core potentials. The valence is correlated, with any shells just under it, and the rest is frozen. It isn't extrapolated to a complete basis.", "thermal_terms": "An ideal gas at 1 bar, of rigid rotors with PBE0-D3(BJ)'s unscaled harmonic vibrations. The entropy of modes under about 100 cm⁻¹ is damped by Grimme's formula. Only one conformer counts, so entropies and free energies of floppy molecules are rough. All the methods share these terms, and the spin–orbit shift.", "charges_and_bond_orders": "Intrinsic charges and spin populations come from the DFT code's own form of intrinsic atomic orbitals, and bond orders are Wiberg–Mayer indices in similar orbitals.", "spin_orbit_coupling": "Only degenerate radicals' first-order lowering is counted, from their PBE0 orbitals, or for a free atom from the DFT code's built-in PBE atom."}, "check_against_measurements": "On 30 measured exchange enthalpies (nearly all the mean, per ligand, of replacing all of a centre's halides, methyls or hydrides with HF or water), ωB97M-V is off by a mean of 5 kJ/mol (11%), and passes the marks that were set beforehand. Its changes between like molecules are 19% off, and 58 of the 58 clear ones have the right sign. The other methods' mean errors are PBE0-D3(BJ) 15% on 32, r²SCAN-D4 10% on 32, ωB97M(2) 9.7%, CCSD(T) 7.6%. Cases that the two ωB97M functionals were probably fitted to don't count for those.", "check_of_the_search": "Of 139 random reactions that were searched again, with 2.5 times the effort and other random starts, 0 of 263 species and 2 of 32 saddles came out over 4 kJ/mol lower. The largest fall in a barrier was 41 kJ/mol (13%). The reaction enthalpies moved by a mean of 0.1 kJ/mol (0.04%). That leaves out 1 whose repeat hadn't ended.", "products_less_reactants": {"enthalpy_at_298_K_kJ_per_mol": {"ωB97M-V": 21.8, "PBE0-D3(BJ)": 24.4, "r²SCAN-D4": 24.2, "ωB97M(2)": 21.2, "CCSD(T)": 20.7}, "agreement": "The 5 values agree on its sign. They span 4 kJ/mol, or 17% of ωB97M-V's.", "its_parts_kJ_per_mol": {"ωB97M-V electronic energy": 29.9, "spin–orbit shift": 0.0, "PBE0-D3(BJ) zero-point energy": -8.7, "heating to 298 K": 0.6}, "PBE0-D3(BJ)_entropy_at_298_K_J_per_mol_K": 14, "ωB97M-V_Gibbs_energy_at_1_bar_kJ_per_mol": {"298 K": 18, "500 K": 14, "700 K": 10}, "D3(BJ)_dispersion's_part_of_PBE0's_value_kJ_per_mol": 0.2}, "barrier": {"path": "One step, in the reactant's spin, in which one molecule of the co-reactant binds to the centre, and passes a hydrogen to the leaving ligand's donor atom. No other mechanism was searched, and one may be faster. Any complex of the two reactants isn't calculated here. Where a Lewis acid meets a base such as NH3 or H2O, the barrier from their complex can be higher by 100 kJ/mol or more.", "search": "It's the lowest found in 16 tries with the learned potential OrbMol-v2, refined in PBE0-D3(BJ). It was followed downhill to both sides in PBE0-D3(BJ) too.", "check_against_measurements": "This kind of step is unchecked, as the check had no such case. A check on 9 measured activation energies (of β-hydride elimination from alkyls of B, Al and Ga, and of the decay of SiH4, Si2H6 and GeH4) missed its marks, as only 5 gave a saddle in PBE0. With ωB97M-V added for such saddles, 9 of the same cases give one, and ωB97M-V is off by a mean of 10 kJ/mol (6.3%), and most on Si2H6, whose saddle lies under its products. Its changes between like molecules are 83% off, and too few are clear for a verdict.", "from_the_separate_reactants_to_the_saddle_without_tunnelling": {"enthalpy_at_298_K_kJ_per_mol": {"ωB97M-V": 53.4, "PBE0-D3(BJ)": 44.1, "r²SCAN-D4": 45.0, "ωB97M(2)": 56.7, "CCSD(T)": 59.4}, "agreement": "The 5 values agree on its sign. They span 15 kJ/mol, or 29% of ωB97M-V's.", "its_parts_kJ_per_mol": {"ωB97M-V electronic energy": 54.6, "spin–orbit shift": 0.0, "PBE0-D3(BJ) zero-point energy": 4.1, "heating to 298 K": -5.3}, "PBE0-D3(BJ)_entropy_at_298_K_J_per_mol_K": -143, "ωB97M-V_Gibbs_energy_at_1_bar_kJ_per_mol": {"298 K": 96, "500 K": 126, "700 K": 156}, "D3(BJ)_dispersion's_part_of_PBE0's_value_kJ_per_mol": -9.3}, "saddle_in_PBE0-D3(BJ)": {"imaginary_wavenumber_cm⁻¹": 173, "breaking": [{"bond": "N–H", "length_Å": 1.122, "order": 0.59}, {"bond": "Si–Cl", "length_Å": 2.913, "order": 0.16}], "forming": [{"bond": "Cl–H", "length_Å": 1.754, "order": 0.29}, {"bond": "Si–N", "length_Å": 1.827, "order": 0.65}], "moving_hydrogen's_intrinsic_charge_e": 0.31, "centre's_intrinsic_charge_e": 1.1, "atoms_Å": "Si 0.000 0.000 0.000; H 0.565 -0.446 -1.266; Cl 1.412 2.262 -1.171; Cl -0.466 -1.718 1.047; Cl -1.663 1.137 0.004; N 1.215 0.759 1.134; H 1.563 1.560 0.429; H 0.785 1.144 1.970; H 1.963 0.130 1.408"}}, "rates": {"method": "Transition-state theory for this one path, with no tunnelling or recrossing, for a free precursor molecule in 100 Pa of the co-reactant. It's capped where the step or its reverse would outrun the collisions of hard spheres 5 Å across. Where the two bind by over about 90 kJ/mol, most of the precursor can be held as their complex, and reacts more slowly than this. It's the forward rate alone, in the high-pressure limit, so a small molecule at a reactor's pressure can be far slower, and a surface far faster. The rates aren't checked against measurements, and an error of 10 kJ/mol changes one 8-fold at 300 °C. The methods share their entropies, whose error can be tenfold too, and isn't in the spread.", "200 °C": {"log10_of_the_rate_per_s": {"ωB97M-V": -3.5, "PBE0-D3(BJ)": -2.4, "r²SCAN-D4": -2.5, "ωB97M(2)": -3.8, "CCSD(T)": -4.1}, "spread_across_methods_in_powers_of_ten": 1.7, "in_ωB97M-V": {"set_by": "the saddle", "ΔH_kJ_per_mol": 53, "log10_of_the_prefactor_of_exp(−ΔH/RT)_per_s": 2.4}}, "300 °C": {"log10_of_the_rate_per_s": {"ωB97M-V": -2.4, "PBE0-D3(BJ)": -1.5, "r²SCAN-D4": -1.6, "ωB97M(2)": -2.7, "CCSD(T)": -2.9}, "spread_across_methods_in_powers_of_ten": 1.4, "in_ωB97M-V": {"set_by": "the saddle", "ΔH_kJ_per_mol": 53, "log10_of_the_prefactor_of_exp(−ΔH/RT)_per_s": 2.5}}, "400 °C": {"log10_of_the_rate_per_s": {"ωB97M-V": -1.6, "PBE0-D3(BJ)": -0.9, "r²SCAN-D4": -1.0, "ωB97M(2)": -1.9, "CCSD(T)": -2.1}, "spread_across_methods_in_powers_of_ten": 1.2, "in_ωB97M-V": {"set_by": "the saddle", "ΔH_kJ_per_mol": 54, "log10_of_the_prefactor_of_exp(−ΔH/RT)_per_s": 2.5}}}, "species": [{"species": "SiHCl3", "name": "trichlorosilane (TCS)", "formula": "HCl3Si", "spin": "singlet", "starts_relaxed": {"by the learned potential": 16, "by DFT, until clearly higher": 3}, "in_PBE0-D3(BJ)": {"bonds_to_the_centre": [{"ligand": "H", "count": 1, "distances_Å": {"Si–H": 1.468}, "bond_order": 0.87, "relaxed_force_constant_N_per_m": 304, "ligand's_intrinsic_charge_e": -0.12}, {"ligand": "Cl", "count": 3, "distances_Å": {"Si–Cl": 2.03}, "bond_order": 0.91, "relaxed_force_constant_N_per_m": 300, "ligand's_intrinsic_charge_e": -0.3}], "angles_degrees": {"Cl–Si–Cl": [109, 110], "Cl–Si–H": [109]}, "centre's_charge_e": {"intrinsic": 1.02, "Bader": 2.89}, "dipole_moment_D": 0.8, "highest_filled_level_eV": -9.41, "orbital_gap_eV": 8.99, "zero_point_energy_kJ_per_mol": 37.0, "entropy_at_298_K_J_per_mol_K": 315, "strongest_harmonic_infrared_bands_[cm⁻¹,km/mol]": [[248, 6], [493, 23], [600, 275], [796, 242], [2303, 48]], "atoms_Å": "Si 0.000 0.000 0.000; H 1.067 -0.808 -0.602; Cl 0.618 1.927 0.159; Cl -0.438 -0.725 1.845; Cl -1.654 -0.085 -1.173"}}, {"species": "NH3", "name": "ammonia", "formula": "H3N", "smiles": "N", "spin": "singlet"}, {"species": "SiHCl2(NH2)", "name": "aminodichlorosilane", "formula": "H3Cl2NSi", "spin": "singlet", "starts_relaxed": {"by the learned potential": 24, "by DFT, until clearly higher": 4}, "in_PBE0-D3(BJ)": {"bonds_to_the_centre": [{"ligand": "H", "count": 1, "distances_Å": {"Si–H": 1.471}, "bond_order": 0.88, "relaxed_force_constant_N_per_m": 300, "ligand's_intrinsic_charge_e": -0.14}, {"ligand": "Cl", "count": 1, "distances_Å": {"Si–Cl": 2.041}, "bond_order": 0.9, "relaxed_force_constant_N_per_m": 288, "ligand's_intrinsic_charge_e": -0.32}, {"ligand": "Cl", "count": 1, "distances_Å": {"Si–Cl": 2.056}, "bond_order": 0.85, "relaxed_force_constant_N_per_m": 268, "ligand's_intrinsic_charge_e": -0.35}, {"ligand": "NH2", "count": 1, "distances_Å": {"Si–N": 1.692}, "bond_order": 0.92, "relaxed_force_constant_N_per_m": 436, "ligand's_intrinsic_charge_e": -0.33}], "angles_degrees": {"Cl–Si–Cl": [107], "Cl–Si–H": [106, 111], "Cl–Si–N": [107, 115], "H–Si–N": [110]}, "centre's_charge_e": {"intrinsic": 1.14, "Bader": 2.96}, "dipole_moment_D": 2.27, "highest_filled_level_eV": -8.27, "orbital_gap_eV": 7.89, "zero_point_energy_kJ_per_mol": 100.9, "entropy_at_298_K_J_per_mol_K": 334, "strongest_harmonic_infrared_bands_[cm⁻¹,km/mol]": [[397, 145], [571, 176], [829, 119], [910, 186], [2289, 70]], "atoms_Å": "Si 0.000 0.000 0.000; H -0.470 -0.939 -1.029; Cl 0.266 1.865 -0.786; Cl -1.511 0.138 1.388; N 1.493 -0.505 0.615; H 2.076 0.136 1.128; H 1.613 -1.453 0.934"}}, {"species": "HCl", "name": "hydrogen chloride", "formula": "HCl", "smiles": "Cl", "spin": "singlet"}], "run_times": ["search over shapes, conformers and spins, with the learned potential OrbMol-v2, 4 runs (2 to 7 atoms): 9 to 46 s each on 4 vCPUs (AMD EPYC).", "PBE0-D3(BJ) relaxations and vibrations, in the DFT code, 4 runs (2 to 7 atoms): 4 to 91 s each on 4 vCPUs (AMD EPYC).", "single points in four functionals, with PBE0's charges and bond orders, in the DFT code, 5 runs (2 to 9 atoms): 8 to 32 s each on 4 vCPUs (AMD EPYC).", "CCSD(T) in a triple-zeta basis, and MP2 in a quadruple-zeta one, in the DFT code, 2 runs (5 to 7 atoms): 10 s each on 8 vCPUs (AMD EPYC).", "CCSD(T) in a triple-zeta basis, and MP2 in a quadruple-zeta one, in the DFT code, 2 runs (2 to 4 atoms): 3 s each on 4 vCPUs (AMD EPYC).", "search for the saddle point, with the learned potential OrbMol-v2 (9 atoms): 82 s on 4 vCPUs (Intel Xeon).", "PBE0-D3(BJ) saddle search and vibrations, in the DFT code (9 atoms): 148 s on 4 vCPUs (AMD EPYC).", "CCSD(T) in a triple-zeta basis, and MP2 in a quadruple-zeta one, in the DFT code (9 atoms): 16 s on 16 vCPUs (AMD EPYC)."]}